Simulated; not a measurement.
{"formula": "SbAsO3", "space_group": "P2_1/c", "property": "lattice thermal conductivity", "of": {"temperature_K": 600}, "method": {"name": "the phonons' Boltzmann equation with three-phonon, four-phonon and isotope scattering, and wave-like tunnelling between branches, on forces from r²SCAN+rVV10", "program": "The DFT code, phono3py 4.13 and FourPhonon 1.3, with our own scripts for the force constants", "known_error": "Our test against measurement left out runs that failed such a check."}, "notes": ["Wavevectors q are in the reciprocal axes of the conventional cell.", "The values leave out spin–orbit coupling.", "The remaining notes are on the crystal's structure and ground state.", "The gap in r²SCAN+rVV10 is typically 20 to 30% too narrow, by our tests."], "caution": "Some of these results are doubtful; see the notes after them.", "structure": {"cell": {"a": 4.553, "b": 13, "c": 6.735, "beta": 127.26}, "sites": [["Sb", "4e", 0.1846, 0.1444, 0.1772], ["As", "4e", 0.2801, 0.094, 0.7442], ["O", "4e", 0.0162, 0.5935, 0.6658], ["O", "4e", 0.1369, 0.2102, 0.5687], ["O", "4e", 0.3452, 0.6396, 0.4526]], "relaxed_in": "r²SCAN+rVV10", "starting_structure": "a measured one from the Crystallography Open Database"}, "values": {"conductivity_W_per_m_K": null}, "ground_state": {"method": "r²SCAN+rVV10", "program": "dft", "energy_above_hull_meV_per_atom": 0, "magnetic_order": "none"}, "notes_on_the_results": {"notes": ["The conductivity isn't settled, since much of the heat would pass by tunnelling between modes, which this method overestimates in a crystal of weakly bound layers, chains or molecules.", "The solution itself came to 1.25 W/(m K), as a mean over directions. That and the figures below may be far off, and count as no values. The force constants were fitted to the forces in 70 randomly displaced supercells, with Born charges found by perturbation theory with r²SCAN.", "By direction, the solution came to 1.74 W/(m K) along a, 0.87 along b and 1.51 along c, and its principal values are 0.87, 1.11 and 1.78. The lowest lies along b. The lowest isn't settled, since much of it is tunnelling between modes, which this method overestimates across weakly bound layers or chains.", "The heat capacity is 2.43 MJ/(m³ K). In displacements as large as classical thermal motion's, the cubic forces are 22% of the harmonic ones. The strongest bonds set that figure, which says little of a loosely held atom. Over all the modes, most of which carry little heat, the phonons' widths are on average 5.4% of their frequencies. Four-phonon collisions make 24% of the scattering of those that carry the heat.", "Half of the heat is carried by phonons below 45 cm⁻¹, and nine tenths below 281, in a spectrum that reaches 808 and whose widest gap runs from 341 to 402. Half is carried by free paths of over 6.2 nm, in modes that hold 1.8% of the heat capacity. Half is carried by phonons that are faster than 1.7 km/s, and half by those that live longer than 3.8 ps. These medians follow whichever modes still carry the heat, so more scattering can raise them.", "By frequency, in steps of 100 cm⁻¹ from zero, the shares of the heat are 79, 9, 3, 0, 2 and 3%, with 5% above 600. By branch, counted from the lowest at each wavevector, the first 6 carry 17, 20, 16, 7, 8 and 3%, and the other 54 together 30%.", "These are the 8 modes with the largest shares of the heat on this mesh of 385 wavevectors, each with its number of equivalent wavevectors, its frequency, speed and lifetime, and their joint share: branch 3 at q = (1/11, 1/5, −1/7), ×4, 29 cm⁻¹, 3.0 km/s, 8.2 ps, 1.8%; branch 3 at q = (1/11, 0, −1/7), ×2, 23 cm⁻¹, 3.1 km/s, 11 ps, 1.6%; branch 1 at q = (1/11, 0, −1/7), ×2, 16 cm⁻¹, 2.2 km/s, 23 ps, 1.6%; branch 2 at q = (1/11, 0, 0), ×2, 16 cm⁻¹, 2.0 km/s, 25 ps, 1.5%; branch 2 at q = (1/11, 1/5, −1/7), ×4, 19 cm⁻¹, 2.1 km/s, 14 ps, 1.5%; branch 3 at q = (1/11, 0, 0), ×2, 26 cm⁻¹, 3.1 km/s, 9.7 ps, 1.5%; branch 2 at q = (1/11, 1/5, 0), ×4, 18 cm⁻¹, 1.9 km/s, 15 ps, 1.3%; branch 3 at q = (0, 0, 1/7), ×2, 26 cm⁻¹, 2.8 km/s, 9.9 ps, 1.2%. The modes nearest Γ also stand for the longer waves that the mesh misses, so their shares, and those of the lowest frequencies, depend on the mesh. The four-phonon rates are sampled at random, so the lifetime and share of a mode that is scattered mostly that way can be far off.", "It would be 32% higher without four-phonon scattering, the same with one isotope of each element, and 2% lower by relaxation times, which treat every collision as resisting the flow. Tunnelling between modes gives 25% of it, or 0.31 W/(m K), which is left out of the shares of the heat above. Our own correction for the longest sound waves, which phono3py's mesh samples poorly, gives 8% of the conductivity. In grains of 100 nm, whose walls scatter every phonon, it is 1.15 W/(m K), or 92% as much. Of the heat in those grains, tunnelling aside, half is carried below 48 cm⁻¹ and nine tenths below 332, and the lowest three branches carry 48%. Tunnelling isn't calculated again for the mean values without four-phonon scattering, with one isotope of each element and in grains, but is held at 0.31 W/(m K).", "By the fitted force constants, the lowest optical mode at Γ is 37 cm⁻¹, moving the atoms mostly along c, with 55% of its kinetic energy on Sb, 25% on As and 20% on O; and the lowest mode of the waves that double the cell, at q = (0, 1/2, 0), is 21 cm⁻¹, with 48% of its kinetic energy on Sb, 30% on As and 22% on O. Under 40 cm⁻¹ the fit can be off by tens of cm⁻¹, and can hide a weak instability.", "At 600 K its phonons are strongly damped. Heat then also shifts their frequencies, which is left out, and can change the value by a third or more.", "A separate calculation of its harmonic spectrum, by frozen waves, found no imaginary mode at its own wavevectors."]}, "run_times": {"this_property": ["Drawing of randomly displaced supercells: 2 s on 4 vCPUs (Intel Xeon).", "r²SCAN+rVV10 single point, 74 runs: from 7 s (80 atoms, 2 k-points) to 33 s (100 atoms, 2×2×2 k-mesh) on 16 vCPUs, summing to 16 min.", "r²SCAN DFPT permittivity and Born charges with their ground state (20 atoms, 30 k-points, further k-points of its own for the field's response): 19 s on 16 vCPUs (AMD EPYC).", "phono3py and FourPhonon, phonon Boltzmann transport with three-phonon scattering and randomly sampled four-phonon processes, after a fit of force constants to given forces (20 atoms, 385 three-phonon q-points): 7.9 min on 16 vCPUs (Intel Xeon).", "Together these used 6.5 vCPU-hours."]}}